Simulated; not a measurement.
{"formula": "Cu2MgSiTeSe3", "space_group": "Cm", "property": "point defect", "of": {"defect": "Zn on Cu's site"}, "method": {"name": "r²SCAN supercell at one k-point, searched from several starting structures in PBEsol, corrected for its size, and set against HSE06's band edges", "program": "VASP 6.6.1, with our DFT code for the band edges and the permittivity, and pydefect 0.10.1 for the correction"}, "notes": ["Charges from +1 to −1 were calculated, in a supercell of 48 atoms whose images lie 10.7 Å apart. There, at one mean-value k-point, away from Γ, VASP relaxed twelve defect structures with PBEsol, and then, with r²SCAN, the best at each charge that the defect held. A relaxation stops, often at its first step in the second functional, once it is predicted to gain under 4 meV more in the first or 8 meV in the second, and that gain is counted. One that runs out of steps may have up to 50 meV left. The size correction (after Kumagai and Oba) uses a static permittivity of 9.5 to 10.0 by axis.", "Only the nearest neighbours are listed, so longer bonds may be left out.", "The remaining notes are on the crystal's structure and ground state.", "r²SCAN puts Cu's and Ag's filled d levels too high, so such a compound's gap is typically 0.6 to 1.1 eV too narrow, and can close."], "caution": "Some of these results are doubtful; see the notes after them.", "values": {"host_band_gap_eV": 1.78, "stable_charges": [1, 0], "further_charges_may_be_stable": true, "transition_levels": [{"charges": "+1/0", "above_valence_band_eV": null, "below_conduction_band_eV": null}], "formation_energy_with_fermi_level_at_valence_band_top_eV": {"+1": -0.1, "0": null, "-1": 3.74}, "formation_energy_with_fermi_level_in_mid_gap_eV": 0.79, "growth_for_these_energies": {"favours_the_defect": "most", "chemical_potentials_from_elements_at_0_K_eV": {"Zn": -1.08, "Cu": -0.02}, "in_equilibrium_with": ["the phases into which the crystal would decompose, in its place", "solid Cu₄Si from our own calculations", "solid Cu₃SiSe₄ from OQMD", "solid SiSe₂ (structure by analogy)", "solid ZnSe from the Materials Project"]}}, "structure": {"cell": {"a": 8.221, "b": 8.182, "c": 6.846, "beta": 125.95}, "sites": [["Cu", "4b", 0, 0.2374, 0], ["Mg", "2a", 0.4959, 0, 0.4671], ["Si", "2a", 0.9797, 0, 0.4823], ["Te", "2a", 0.3571, 0, 0.7535], ["Se", "2a", 0.885, 0, 0.7397], ["Se", "4b", 0.3611, 0.2746, 0.2292]], "relaxed_in": "r²SCAN", "starting_structure": "a calculated one from the Open Quantum Materials Database"}, "ground_state": {"method": "r²SCAN", "program": "our DFT code", "energy_above_hull_meV_per_atom": 49, "magnetic_order": "none"}, "notes_on_the_results": {"notes": ["Aligned by the mean electrostatic potential, HSE06's valence-band top lies 0.58 eV below r²SCAN's, and its conduction-band bottom 0.08 eV above r²SCAN's, whose gap is 1.12 eV with the supercell's settings. These values leave out spin–orbit coupling, which narrows the ground state's gap by 0.04 eV. Unless it is said below, a deep level stays put while those edges move, so its depth changes by that edge's shift.", "The level (+1/0) isn't settled: at a charge of 0, the search for a trapped electron found only one that has at most a quarter of its orbital on any one atom, and whose depth this method can't give. It isn't known whether the defect can turn negative.", "At a charge of +1, it has 3 Se at 2.46 to 2.49 Å and 1 Te at 2.60 Å, where Cu had 3 Se at 2.42 Å and 1 Te at 2.55 Å.", "At a charge of −1 it or the atoms near it can rearrange, but the best such structure that was found misses being stable by 0.31 eV where it comes nearest: it has 1 Cu at 2.52 Å, 3 Se at 2.59 to 2.71 Å and 1 Mg at 2.67 Å, where Cu had 3 Se at 2.42 Å and 1 Te at 2.55 Å (of which 1 Te is now 3.76 Å away), and lies 1.5 Å off the site.", "These energies put the crystal 49 meV per atom above its competing phases of other formulas, so it is taken as level with them, which narrows the chemical potentials' range or fixes them.", "These further numbers aren't settled. By r²SCAN's own states, at +1, 0 and −1, (+1/0) lies 0.34 eV inside the conduction band. At a charge of 0 the search for a trapped electron found one that is bound by 0.00 eV, but only 23% of it lies on its leading atom. The distortion that traps the electron costs 0.45 eV, so that its light would peak at 1.32 eV.", "These numbers aren't settled, and are only for information. With the Fermi level at the valence-band top, the formation energy came out at 1.65 eV or less at a charge of 0. A bound isn't a run's energy, but that of the next charge with a weakly bound carrier added.", "With the Fermi level less than 0.10 eV above the valence-band top its energy is below zero, so it would form until it had pushed the Fermi level back."], "on_the_method": {"known_error": "Twenty donors' levels were 0.15 eV from measured ones on average, but the seven deeper than 0.1 eV were 0.4 off and the worst 1.4; formation energies were 0.5 eV off for Schottky and Frenkel pairs, nearly all in halides, and a like calculation of neutral oxygen vacancies was 0.8 eV off."}}, "run_times": {"this_property": ["Our DFT code, r²SCAN single point (8 atoms, 60 k-points): 10 s on 4 vCPUs (AMD EPYC).", "Our DFT code, HSE06 single point with band energies (8 atoms, 75 k-points, bands at 4 k-points): 1.7 min on 16 vCPUs (AMD EPYC).", "Our DFT code, r²SCAN single point with band energies (8 atoms, 5×5×5 k-mesh, bands at 4 k-points): 16 s on 4 vCPUs (AMD EPYC).", "Our DFT code, r²SCAN DFPT Γ-point phonons, permittivity and Born charges with their ground state (8 atoms, 128 k-points, 432-point k-mesh for the density and further k-points of its own for the field's response): 2.3 min on 16 vCPUs (AMD EPYC).", "pydefect, finite-size charge corrections, 15 runs: 2 to 4 s each on 4 vCPUs, summing to 44 s.", "Its runs, timed or not, include those on the perfect crystal, and any on an element, but not those behind its hull of competing phases."]}}